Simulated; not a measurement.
{"formula": "LuCo4B4", "space_group": "P4_2/nmc", "property": "magnetic ground state among collinear orders", "method": {"name": "r²SCAN", "program": "dft", "known_error": "On metals of V to Ni other than oxides and halides in our tests, it told rightly whether a magnet has a net moment or is an antiferromagnet in 82 of 96, made strong magnets' net moments 14% too large on average, and gave moments to 13 of 22 that have no magnetic order. Its competing phases and elements may have used one too. Put on one zero, their energies agreed within 0.13 meV per atom in nine of ten, but about one magnetic run in fifty ended in another state."}, "notes": ["The moments are spins alone, and a site's is that within a sphere whose radius is about 0.4 of its atom's shortest bond.", "r²SCAN can give a metal moments that are too large, or that the real one lacks, and can choose the wrong order."], "caution": "Some of these results are doubtful; see the notes after them.", "values": {"magnetic_order": "antiferromagnetic", "kind_of_order_is_decided_in_this_method": true, "net_moment_μB_per_formula_unit": 0.0, "site_moments_μB": {"Co": [0.61, -0.61]}, "list_of_orders": [{"order": "the ground state's order (spins opposed in none of the Co–Co pairs at 2.44 Å, 1/3 at 2.52 Å, half at 2.95 Å, all at 5.31 Å and half at 5.82 Å)", "energy_meV_per_magnetic_atom": -3.2}, {"order": "parallel spins", "energy_meV_per_magnetic_atom": 0}, {"order": "spins opposed in none of the Co–Co pairs at 2.44 Å, 1/3 at 2.52 Å, half at 2.95 Å, none at 5.31 Å and half at 5.82 Å", "energy_meV_per_magnetic_atom": 5.9}, {"order": "spins opposed in none of the Co–Co pairs at 2.44 Å, none at 2.52 Å, all at 2.95 Å, none at 5.31 Å and all at 5.82 Å", "energy_meV_per_magnetic_atom": 14.7}, {"order": "spins opposed in all of the Co–Co pairs at 2.44 Å, 2/3 at 2.52 Å, none at 2.95 Å, half at 5.31 Å and half at 5.82 Å (0.5 μB on Co)", "energy_meV_per_magnetic_atom": 19.1}]}, "structure": {"origin_choice": 2, "cell": {"a": 4.963, "c": 6.867}, "sites": [["Lu", "2a", 0.75, 0.25, 0.75], ["Co", "8g", 0.25, 0.504, 0.6147], ["B", "8g", 0.25, 0.0739, 0.9098]], "relaxed_in": "r²SCAN", "starting_structure": "a calculated one from the Materials Project"}, "ground_state": {"method": "r²SCAN", "program": "dft", "energy_above_hull_meV_per_atom": 0}, "notes_on_the_results": {"notes": ["By their coarse meshes of k-points, the list's energies can be several meV off.", "Spins are parallel out to 2.44 Å, and opposed in all of the Co–Co pairs at 2.52 Å and in none at 2.54 Å.", "This is the lowest state found from 18 collinear starts. The list's distances and energies, per Co, are from rougher runs with fewer k-points, on the structure relaxed from parallel spins. With the two compared states relaxed and with the full k-points, this state lies 5.1 meV per Co below parallel spins. The list leaves out further states, from +24 up.", "In its magnetic order, a distortion shifts atoms by up to 0.02 Å, which is averaged out in the structure that is given."]}}